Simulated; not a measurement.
{"material": "amorphous SiO₂/largely crystalline HfO₂ with an oxide layer of Ba, at 10.9×10¹⁴ cations/cm²", "family": "thinner and thicker dipole layers between amorphous silica and largely crystalline hafnia", "design": {"dopant": "Ba", "codopant": null, "share": 50, "cations": 12}, "added_cations_1e14_per_cm2": {"Ba": 10.88}, "method": "Learned potentials made this structure. NEP89 quenched the two films, and PET-MAD relaxed them, and then, with every mass set to 25 u, melted the middle of the stack at 5000 K, held it at 3200 K for 4.5 ps, cooled it to 1400 K in 9 ps and then to 100 K, and relaxed it. r²SCAN at 500 eV (PAW, Γ point, dipole correction) then relaxed it for up to 12 steps, towards 0.12 eV/Å. Atoms tagged 0 stayed where the potentials put them, and those tagged 2 moved as one body. The undoped stacks' and crystalline oxides' values were calculated beforehand in the DFT code, with the same PAW files. A threshold shift is the vacuum step of a blank, which is the same stack with a layer of HfO₂, less this stack's. The blank's layer has as many cations as this one. What HSE06 adds to the blank is taken from a blank with eight. No cell was tested for whether bonds still join the silica to the hafnia.", "check_against_measurements": "At this dose the method failed its check. With La, Al and Y, mean shifts from the blank were 0.37 V off, where predicting no shift gives 0.29, though the three came out in the measured order. From the stack with no layer, which wasn't the check's zero, they were 0.20 V off. The measured values were interpolated or scaled from other doses, and the other elements and quantities are unchecked at this one. No measured shift was compared for Ba.", "limits": "There is no silicon channel, gate metal or fixed charge, and the layer was put at the interface by hand. The potentials have no explicit long-range electrostatics. PET-MAD's energies favour large dipoles more than r²SCAN's do, so it probably exaggerates differences between layers. The slab's free faces can set its gap. The melt's height is fixed by an assumed volume for each oxide, which the added thickness mostly repeats.", "note": "This is one small glass. Its step scatters from glass to glass by 0.6 to 1.2 V, depending on the layer, so only the mean of many is a prediction. A state's shares are as the DFT code divides it among the atoms, and another division would give other shares.", "zero_of_the_shifts": "The blank only adds HfO₂ to HfO₂, which should shift nothing, yet its vacuum step lies 0.41 ± 0.05 V from that of the stack with no layer, for an unknown cause. So the zero of these shifts is unsure by about that much, and those from the blank were mostly more negative than the measured ones.", "threshold_shift_of_all_cells_V": {"mean": -1.905, "standard_error": 0.092, "cells": 128, "mean_from_the_stack_with_no_layer": -1.495}, "r2SCAN": {"vacuum_step_hafnia_less_silica_eV": -1.638, "slab_gap_eV": 3.026, "highest_filled_state_shares": {"O": 0.91, "Si": 0.0, "Hf": 0.0, "Ba": 0.09}, "lowest_empty_state_shares": {"O": 0.42, "Si": 0.0, "Hf": 0.58, "Ba": 0.0}, "threshold_shift_V": 0.352, "largest_force_left_eV_per_angstrom": 0.104, "dopants": {"Ba": {"effective_coordination_number": 5.25, "oxygen_bond_angstrom": 2.697, "share_of_its_oxygens_on_Si": 0.54, "share_of_its_oxygens_on_Hf": 0.41}}, "Si_O_Si_bridges": 42, "oxygens_on_one_Si": 12, "O_O_bonds": 0}, "structure_from_the_learned_potentials": {"cell_angstrom": [10.5, 10.5, 32.0], "elements": "O O Si Si Si Si O Si O O O Si O O O O O O O O Si Si Si Si O O O O O O O Si O O O O O O Si O Si O O O Si Si Si Si O O Si Si Si O O O Si O O O O O O Si Si Si O O O O O O Hf O O O Hf O Hf O O Hf Hf O Hf O O O O Hf O Hf Hf O O O O O O O O O O O O O O O O Hf O O Hf Hf O Hf O O O O Hf Hf Hf O Hf Hf Hf Hf O O O O O O Hf O O O O Hf Hf O O Hf Ba Ba O O O O Ba Ba O Ba Ba O O Ba O Ba O O Ba Ba Ba O O Ba", "tags": "010000111110011101010010010000100010011011011011111011111011000100110000112111222221222122211122112221212111111212222112121212211211222112112121111111111111111111111111", "positions_angstrom": [[1.488, 1.186, 7.267], [3.491, 1.53, 10.034], [5.208, 3.607, 6.611], [2.001, 6.512, 8.832], [0.108, 1.765, 7.962], [2.524, 10.424, 7.041], [9.149, 2.661, 11.148], [0.107, 0.622, 13.747], [4.63, 5.254, 10.382], [2.596, 8.906, 12.088], [9.174, 0.678, 16.811], [10.142, 4.735, 8.262], [2.964, 9.984, 8.56], [9.096, 1.09, 14.24], [4.698, 9.833, 10.744], [9.872, 7.237, 14.894], [0.076, 7.246, 5.468], [5.586, 5.212, 12.784], [6.92, 10.474, 6.48], [0.575, 7.348, 12.574], [5.449, 0.636, 6.814], [6.545, 5.991, 6.753], [4.187, 4.958, 11.972], [3.738, 6.014, 6.476], [5.057, 3.62, 8.228], [6.824, 3.77, 10.05], [7.717, 6.801, 5.997], [5.443, 2.107, 6.134], [2.614, 6.814, 5.644], [1.752, 9.341, 6.109], [2.213, 7.041, 10.319], [5.653, 4.68, 9.291], [9.348, 0.839, 7.452], [1.266, 7.563, 7.836], [8.616, 8.549, 12.89], [9.539, 5.99, 7.441], [3.376, 6.123, 8.061], [4.949, 9.526, 13.39], [8.287, 3.972, 10.703], [9.103, 8.836, 6.582], [3.909, 9.814, 12.23], [0.28, 1.556, 9.53], [10.342, 3.314, 7.481], [10.377, 0.678, 12.105], [6.871, 4.272, 13.1], [9.23, 7.217, 6.397], [3.054, 2.104, 11.486], [10.022, 8.168, 13.585], [3.942, 3.325, 11.985], [9.181, 4.722, 9.582], [0.101, 1.89, 11.073], [4.172, 0.146, 9.439], [7.958, 3.954, 15.854], [8.086, 4.844, 12.056], [6.667, 2.704, 12.986], [0.316, 8.836, 10.479], [1.415, 8.088, 11.31], [7.96, 9.428, 8.677], [1.484, 2.629, 11.514], [6.989, 10.435, 15.235], [6.523, 4.466, 6.185], [3.907, 4.44, 6.048], [3.986, 0.092, 6.294], [8.159, 0.967, 15.618], [1.427, 7.761, 6.219], [8.323, 10.082, 7.25], [2.983, 5.676, 12.662], [3.374, 0.866, 12.508], [5.176, 6.732, 6.286], [1.083, 5.178, 8.872], [6.45, 5.825, 8.404], [5.37, 0.556, 8.433], [6.546, 0.928, 20.992], [1.077, 8.297, 18.28], [7.535, 4.273, 24.71], [9.261, 8.948, 23.08], [3.932, 9.15, 22.447], [8.303, 7.205, 21.525], [7.536, 8.054, 26.089], [0.54, 6.807, 24.508], [4.035, 4.278, 24.72], [5.786, 5.389, 24.993], [4.034, 8.057, 26.095], [8.071, 4.131, 20.671], [5.786, 0.145, 25.002], [0.535, 4.278, 24.719], [9.285, 1.508, 26.482], [8.044, 1.579, 19.899], [2.284, 1.513, 26.489], [4.035, 2.809, 26.113], [5.786, 1.51, 26.479], [10.222, 7.322, 22.324], [7.339, 8.724, 22.583], [2.386, 4.772, 22.982], [2.286, 9.205, 26.526], [2.285, 3.957, 26.532], [7.408, 4.744, 17.141], [2.453, 2.248, 22.175], [9.282, 3.953, 26.531], [0.538, 9.532, 24.709], [4.028, 1.56, 24.526], [5.506, 7.769, 22.176], [2.284, 6.762, 26.473], [3.532, 6.793, 19.593], [7.534, 1.555, 24.524], [9.407, 5.422, 22.911], [0.337, 9.534, 14.093], [5.597, 5.081, 22.871], [6.107, 5.935, 20.389], [9.546, 2.939, 20.164], [5.723, 2.423, 21.995], [4.023, 6.808, 24.509], [1.385, 0.506, 21.341], [0.537, 8.055, 26.094], [5.787, 9.201, 26.521], [2.285, 0.151, 25.007], [7.535, 9.528, 24.703], [7.802, 8.02, 17.57], [10.166, 3.575, 18.491], [4.034, 9.532, 24.71], [3.492, 0.677, 18.685], [0.535, 2.808, 26.114], [4.126, 3.323, 22.638], [9.286, 6.758, 26.461], [0.893, 3.406, 22.69], [9.285, 5.389, 24.993], [2.285, 5.395, 24.998], [4.317, 6.162, 21.38], [5.803, 10.274, 22.814], [5.788, 3.955, 26.532], [1.566, 1.019, 19.405], [2.385, 10.309, 22.98], [5.784, 6.761, 26.46], [0.537, 1.56, 24.527], [7.535, 2.806, 26.11], [3.292, 9.754, 20.564], [10.337, 1.717, 21.759], [9.284, 9.198, 26.519], [0.573, 6.691, 20.644], [7.415, 5.444, 21.888], [9.287, 0.145, 25.002], [1.656, 5.56, 16.493], [7.534, 6.801, 24.506], [1.901, 8.016, 20.014], [6.011, 3.646, 18.889], [2.112, 7.96, 15.995], [7.379, 9.588, 20.829], [9.544, 3.95, 15.665], [7.305, 4.788, 14.578], [7.343, 2.406, 15.879], [7.155, 7.776, 15.092], [2.17, 4.523, 18.85], [0.522, 4.077, 20.974], [9.678, 6.09, 17.544], [0.733, 2.219, 16.703], [5.332, 0.796, 19.505], [1.24, 1.55, 14.334], [4.692, 1.102, 15.126], [0.557, 9.208, 21.123], [8.667, 7.741, 10.209], [3.958, 4.235, 20.87], [3.615, 2.383, 17.751], [7.353, 0.411, 12.228], [0.916, 4.95, 14.017], [9.296, 9.675, 18.807], [3.735, 9.932, 17.234], [2.869, 7.538, 22.041], [5.861, 8.24, 18.936]]}, "structure_after_r2SCAN": {"cell_angstrom": [10.5, 10.5, 32.0], "elements": "O O Si Si Si Si O Si O O O Si O O O O O O O O Si Si Si Si O O O O O O O Si O O O O O O Si O Si O O O Si Si Si Si O O Si Si Si O O O Si O O O O O O Si Si Si O O O O O O Hf O O O Hf O Hf O O Hf Hf O Hf O O O O Hf O Hf Hf O O O O O O O O O O O O O O O O Hf O O Hf Hf O Hf O O O O Hf Hf Hf O Hf Hf Hf Hf O O O O O O Hf O O O O Hf Hf O O Hf Ba Ba O O O O Ba Ba O Ba Ba O O Ba O Ba O O Ba Ba Ba O O Ba", "tags": "010000111110011101010010010000100010011011011011111011111011000100110000112111222221222122211122112221212111111212222112121212211211222112112121111111111111111111111111", "positions_angstrom": [[1.488, 1.186, 7.267], [3.51, 1.542, 10.025], [5.208, 3.607, 6.611], [2.001, 6.512, 8.832], [0.108, 1.765, 7.962], [2.524, 10.424, 7.041], [9.143, 2.617, 11.126], [0.153, 0.587, 13.706], [4.658, 5.268, 10.394], [2.633, 8.884, 12.132], [9.329, 0.659, 16.73], [10.142, 4.735, 8.262], [2.964, 9.984, 8.56], [9.155, 1.099, 14.175], [4.689, 9.816, 10.731], [9.882, 7.19, 14.817], [0.076, 7.246, 5.468], [5.628, 5.175, 12.795], [6.92, 10.474, 6.48], [0.582, 7.33, 12.507], [5.449, 0.636, 6.814], [6.545, 5.991, 6.753], [4.226, 4.968, 11.981], [3.738, 6.014, 6.476], [5.057, 3.62, 8.228], [6.825, 3.76, 10.043], [7.717, 6.801, 5.997], [5.443, 2.107, 6.134], [2.614, 6.814, 5.644], [1.752, 9.341, 6.109], [2.237, 7.04, 10.313], [5.653, 4.68, 9.291], [9.348, 0.839, 7.452], [1.266, 7.563, 7.836], [8.624, 8.507, 12.826], [9.539, 5.99, 7.441], [3.376, 6.123, 8.061], [5.005, 9.555, 13.371], [8.291, 3.938, 10.691], [9.103, 8.836, 6.582], [3.937, 9.818, 12.228], [0.296, 1.559, 9.522], [10.342, 3.314, 7.481], [10.423, 0.642, 12.07], [6.901, 4.223, 13.112], [9.23, 7.217, 6.397], [3.064, 2.112, 11.475], [10.028, 8.128, 13.523], [3.931, 3.344, 11.987], [9.188, 4.708, 9.585], [0.112, 1.873, 11.063], [4.172, 0.146, 9.439], [8.105, 3.959, 15.822], [8.105, 4.779, 12.059], [6.64, 2.659, 13.036], [0.399, 8.889, 10.454], [1.461, 8.103, 11.297], [7.96, 9.428, 8.677], [1.489, 2.627, 11.508], [7.081, 10.453, 15.2], [6.523, 4.466, 6.185], [3.907, 4.44, 6.048], [3.986, 0.092, 6.294], [8.267, 0.969, 15.582], [1.427, 7.761, 6.219], [8.323, 10.082, 7.25], [3.062, 5.743, 12.672], [3.398, 0.868, 12.481], [5.176, 6.732, 6.286], [1.083, 5.178, 8.872], [6.45, 5.825, 8.404], [5.37, 0.556, 8.433], [6.739, 1.053, 20.852], [1.289, 8.504, 18.163], [7.761, 4.435, 24.578], [9.471, 9.133, 22.938], [4.147, 9.308, 22.324], [8.527, 7.363, 21.41], [7.762, 8.216, 25.956], [0.766, 6.969, 24.375], [4.262, 4.441, 24.587], [6.012, 5.552, 24.861], [4.26, 8.219, 25.962], [8.302, 4.311, 20.505], [6.012, 0.307, 24.869], [0.762, 4.44, 24.587], [9.511, 1.67, 26.349], [8.266, 1.713, 19.824], [2.51, 1.675, 26.357], [4.261, 2.971, 25.98], [6.012, 1.672, 26.347], [10.444, 7.507, 22.181], [7.542, 8.873, 22.458], [2.623, 4.938, 22.845], [2.512, 9.367, 26.393], [2.511, 4.119, 26.4], [7.61, 4.795, 17.1], [2.665, 2.418, 22.04], [9.508, 4.115, 26.398], [0.764, 9.694, 24.577], [4.254, 1.722, 24.394], [5.715, 7.92, 22.076], [2.51, 6.925, 26.34], [3.726, 6.941, 19.478], [7.76, 1.717, 24.392], [9.638, 5.563, 22.779], [0.331, 9.49, 14.043], [5.823, 5.224, 22.74], [6.314, 6.105, 20.277], [9.76, 3.09, 20.036], [5.93, 2.584, 21.82], [4.25, 6.97, 24.376], [1.608, 0.684, 21.223], [0.763, 8.217, 25.962], [6.014, 9.363, 26.388], [2.512, 0.313, 24.874], [7.762, 9.69, 24.57], [7.952, 8.085, 17.473], [10.388, 3.682, 18.359], [4.26, 9.694, 24.577], [3.697, 0.795, 18.552], [0.761, 2.97, 25.981], [4.341, 3.478, 22.502], [9.513, 6.92, 26.329], [1.1, 3.599, 22.544], [9.512, 5.551, 24.861], [2.511, 5.557, 24.866], [4.522, 6.317, 21.266], [6.024, 10.44, 22.686], [6.015, 4.117, 26.399], [1.776, 1.168, 19.281], [2.61, 10.476, 22.853], [6.01, 6.923, 26.327], [0.763, 1.722, 24.394], [7.761, 2.968, 25.977], [3.512, 9.913, 20.434], [10.562, 1.895, 21.652], [9.51, 9.36, 26.387], [0.758, 6.867, 20.486], [7.637, 5.596, 21.738], [9.513, 0.307, 24.87], [1.815, 5.762, 16.376], [7.76, 6.964, 24.373], [2.11, 8.18, 19.884], [6.183, 3.745, 18.817], [2.218, 8.156, 15.827], [7.543, 9.706, 20.683], [9.682, 3.938, 15.581], [7.374, 4.751, 14.568], [7.486, 2.414, 15.898], [7.196, 7.786, 15.047], [2.381, 4.669, 18.682], [0.738, 4.247, 20.823], [9.83, 6.185, 17.442], [0.885, 2.208, 16.643], [5.549, 0.936, 19.342], [1.324, 1.45, 14.307], [4.856, 1.289, 15.024], [0.786, 9.366, 21.033], [8.756, 7.734, 10.149], [4.163, 4.394, 20.736], [3.809, 2.485, 17.589], [7.382, 0.361, 12.234], [1.005, 4.998, 13.983], [9.466, 9.725, 18.755], [3.927, 10.042, 17.117], [3.075, 7.706, 21.923], [6.005, 8.401, 18.795]]}, "run_times": ["melt and quench of 2 cells with the learned potential PET-MAD, 64 runs (168 atoms): 2,013 to 5,289 s each on 4 vCPUs (AMD EPYC, Intel Xeon).", "r²SCAN relaxation, 127 runs (168 atoms): 137 to 1,746 s each on 16 vCPUs (AMD EPYC, Intel Xeon).", "HSE06 single point, 4 runs (168 atoms): 495 to 1,125 s each on 16 vCPUs (AMD EPYC, Intel Xeon).", "r²SCAN relaxation (168 atoms): 643 s on 16 vCPUs (AMD EPYC)."]}